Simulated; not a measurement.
{"formula": "Fe4NiRh", "space_group": "C2/m", "property": "plasma frequency and Fermi velocity", "method": {"name": "r²SCAN", "program": "The DFT code and BoltzTraP2 26.3.1", "known_error": "In our tests on 28 metals, its plasma frequencies missed the measured ones by 13% in the median and were mostly too high, most of all in the magnets Fe and FeSn, at 1.7 and 2.6 times the measured."}, "notes": ["BoltzTraP2 interpolated the bands from 774 irreducible k-points. The sums over the Fermi surface are at 300 K, without spin–orbit coupling. The plasma frequency is Drude's, unscreened. All electrons are taken to have one mean free path λ, which isn't calculated. Correlations that make electrons heavier are left out.", "These are the figures of the magnetic order that is given, and can change much with that order.", "The remaining notes are on the crystal's structure and ground state.", "r²SCAN puts the magnetic metals Cr, Fe and Co too low in energy beside many of their compounds, so one that has been made can seem unstable, most of all where that element is among its competing phases.", "r²SCAN can give a metal moments that are too large, or that the real one lacks, and can choose the wrong order."], "caution": "The crystal's structure or ground state is in some doubt; see the notes after the results.", "values": {"plasma_frequency_eV": 5.69, "rms_fermi_velocity_1e5_m_per_s": 4.3, "resistivity_times_mean_free_path_1e-16_ohm_m2": 9.16, "lowest_plasma_frequency_eV": 5.53, "highest_plasma_frequency_eV": 5.96, "resistivity_times_mean_free_path_along_best_axis_1e-16_ohm_m2": 7.97, "resistivity_times_mean_free_path_along_worst_axis_1e-16_ohm_m2": 10.3, "spin_polarisation_of_current_percent": 59}, "structure": {"cell": {"a": 9.329, "b": 2.933, "c": 5.63, "beta": 107.31}, "sites": [["Fe", "4i", 0.33, 0, 0.6726], ["Fe", "4i", 0.3321, 0, 0.1594], ["Ni", "2a", 0, 0, 0], ["Rh", "2c", 0, 0, 0.5]], "relaxed_in": "r²SCAN", "starting_structure": "a calculated one from the Alexandria database"}, "ground_state": {"method": "r²SCAN", "program": "dft", "energy_above_hull_meV_per_atom": 46, "magnetic_order": "ferromagnetic"}, "notes_on_the_results": {"notes": ["The plasma frequency is 5.96 eV at 3° from the normal to the bc plane, 5.58 at 3° from c and 5.53 along b, with a root mean square of 5.69.", "The resistivity times λ is 7.97 × 10⁻¹⁶ Ω m² along b, 9.52 at 5° from c and 10.3 at 5° from the normal to the bc plane, with a harmonic mean of 9.16.", "The mean plasma frequency is 5.07 eV for the majority spin and 2.58 eV for the minority spin, which add in squares. In these sums the two spins have 0.13 and 0.69 states per eV and atom, with root-mean-square velocities of 9.61 and 2.13 × 10⁵ m/s. With one relaxation time, the current's spin polarisation is 59%, in favour of the majority spin.", "The remaining notes are on the crystal's structure and ground state.", "The ground state leaves out spin–orbit coupling, which is strong on Rh, and can change or remove the moments, and with them the order and any gap."]}, "run_times": {"this_property": ["r²SCAN single point with band energies, 4 runs (6 atoms, 1,152 k-points, spin-polarised): from 20 s (bands at 387 k-points) to 38 s (bands at 320 k-points) on 16 vCPUs, summing to 1.7 min.", "BoltzTraP2, band interpolation and Boltzmann transport, 2 runs (6 atoms, 12 bands): 25 s (774 irreducible k-points) and 26 s (262 irreducible k-points) on 4 vCPUs (AMD EPYC).", "Together these used 30 vCPU-minutes."]}}